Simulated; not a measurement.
{"material": "amorphous Ge₂₅Sb₁₅Se₆₀", "nominal_atomic_percent": {"Ge": 25.0, "Sb": 15.0, "Se": 60.0}, "how_its_cells_were_made": "A learned potential (a NEP) cooled 6 melts of about 100 atoms (starting temperature 1200 K) at 0.7 K/ps, under 0.3 GPa, and another, PET-MAD, annealed them. VASP, in r²SCAN+rVV10 without spin, then relaxed each glass's atoms and volume at 0 K. The melts were cooled under a load, which was chosen to bring six trial glasses near their measured densities. So fast a quench leaves more disorder than a real glass has, and the composition may really crystallise or unmix.", "cell": "Number 2 of 6. One cell's values scatter about the glass's.", "atoms_in_the_cell": {"Ge": 26, "Sb": 16, "Se": 62}, "structure": {"method": "A learned potential's quench, last relaxed in r²SCAN+rVV10 by our DFT code.", "cubic_cell_side_angstrom": 14.529, "positions_angstrom": {"Ge": [[4.05, 0.49, 8.55], [1.82, 9.15, 11.91], [0.11, 4.62, 1.82], [6.35, 6.41, 0.33], [14.0, 11.98, 13.47], [14.14, 8.0, 0.41], [12.15, 7.5, 7.89], [12.11, 3.72, 14.09], [14.34, 9.47, 10.33], [8.78, 1.56, 10.67], [11.37, 9.41, 12.79], [3.95, 10.68, 12.91], [11.76, 13.04, 5.62], [14.2, 0.94, 14.5], [10.12, 5.39, 6.98], [7.77, 9.19, 2.37], [5.91, 13.71, 11.48], [1.1, 1.87, 7.13], [4.52, 9.73, 3.8], [13.94, 10.17, 6.71], [4.0, 7.03, 10.94], [9.54, 0.33, 3.25], [6.0, 3.9, 2.19], [2.24, 6.52, 7.88], [1.01, 9.55, 3.65], [2.47, 14.22, 12.6]], "Sb": [[2.6, 12.3, 2.1], [9.8, 12.88, 9.24], [6.28, 3.66, 12.52], [9.38, 11.67, 5.46], [5.34, 8.73, 7.81], [2.46, 2.87, 4.05], [10.96, 10.37, 2.36], [12.19, 2.28, 6.13], [5.44, 12.39, 6.28], [5.62, 5.01, 8.03], [2.11, 13.26, 4.95], [8.28, 2.62, 14.43], [7.81, 2.94, 5.61], [7.74, 10.61, 12.87], [11.62, 3.98, 10.82], [3.65, 14.49, 0.47]], "Se": [[2.32, 12.1, 11.59], [12.27, 0.02, 7.4], [0.87, 9.89, 14.19], [7.81, 0.65, 12.64], [1.17, 2.56, 1.02], [13.87, 3.27, 7.87], [5.12, 11.69, 2.66], [12.12, 6.09, 5.95], [13.49, 8.33, 2.62], [10.21, 4.6, 12.97], [14.39, 13.37, 1.07], [0.39, 11.12, 8.63], [9.85, 8.02, 2.29], [1.59, 0.09, 8.5], [6.69, 7.0, 9.25], [5.46, 3.87, 4.45], [11.13, 1.4, 10.9], [5.82, 10.2, 11.21], [11.67, 9.7, 7.18], [7.98, 0.22, 8.9], [11.6, 11.17, 14.41], [10.1, 6.81, 8.88], [11.82, 14.23, 3.58], [8.16, 5.52, 5.67], [3.5, 10.59, 5.82], [4.43, 6.73, 6.33], [0.32, 0.69, 12.23], [9.22, 8.51, 12.44], [4.57, 12.57, 8.7], [4.08, 0.92, 11.24], [11.9, 1.41, 0.14], [8.4, 11.21, 7.82], [9.47, 2.72, 3.65], [0.59, 1.06, 4.83], [3.55, 4.87, 9.61], [2.99, 8.22, 2.87], [4.43, 5.1, 0.88], [9.16, 14.27, 1.08], [6.6, 8.69, 4.4], [10.14, 3.07, 7.61], [8.23, 13.99, 5.07], [12.52, 7.42, 13.31], [1.65, 6.76, 11.79], [6.72, 6.24, 12.57], [8.49, 11.4, 1.99], [3.07, 8.65, 9.07], [6.15, 8.74, 0.65], [0.78, 4.83, 4.09], [5.41, 12.93, 13.88], [1.12, 6.15, 0.31], [13.69, 11.75, 4.93], [7.9, 3.76, 10.4], [6.41, 1.7, 1.52], [9.4, 12.32, 11.7], [0.57, 8.32, 5.83], [4.34, 0.05, 5.34], [13.97, 7.22, 9.4], [7.94, 5.25, 1.7], [2.9, 3.33, 6.58], [13.71, 4.06, 12.38], [12.25, 10.53, 10.87], [12.3, 4.79, 1.69]]}}, "density": {"method": "The volume that VASP's r²SCAN+rVV10 gave after the learned potential's quench.", "known_error": "It was about 4% under the measured density in 32 chalcogenide glasses and films.", "g_per_cm3": 4.73}, "thermal_conductivity": {"method": "Calculated by the harmonic theory of Allen and Feldman, in r²SCAN+rVV10 without spin, by our plane-wave PAW DFT code. That relaxed the cell's atoms again at its volume, to 0.003 eV/Å, and found its force constants by perturbation theory, at 300 eV and Γ. They were interpolated to 4×4×4 wavevectors, with the long-ranged forces of the Born charges. A mode's diffusivity sums its couplings to the others by the heat flux, and we gave that sum's delta function a Gaussian's standard deviation of 0.36 meV, which is four spacings of the lower half of the modes. The modes have Bose–Einstein statistics, and the structure is frozen at every temperature. Anharmonicity, the long free paths of sound waves, any electrons' heat and a film's interfaces are left out.", "known_error": "It usually reads low, and it failed its check on changes. For about 35 chalcogenide glasses and films at room temperature, it gave a median of about 0.75 of the measured value, and 0.6 to 1.15 for eight in ten. Most bulk selenides read about 0.7, as did Ge₂Sb₂Te₅, the best-measured film, while one laboratory's films and two Te-rich glasses mostly read high. It followed the changes among bulk Ge–Ga–Se glasses, but among like tellurides it did worse than assuming none. Other temperatures are unchecked, and many such glasses soften or crystallise below 600 K.", "at_300_k_w_per_m_k": 0.161, "along_x_y_and_z_at_300_k_w_per_m_k": [0.175, 0.154, 0.154], "by_temperature_w_per_m_k": {"100 K": 0.144, "150 K": 0.154, "200 K": 0.158, "250 K": 0.16, "300 K": 0.161, "400 K": 0.162, "500 K": 0.163, "600 K": 0.163}}, "dielectric_response": {"method": "Perturbation theory in r²SCAN+rVV10 by our DFT code, on one shifted k-point, with the ions' part from the harmonic modes at Γ. One soft mode can dominate that part in a cell.", "known_error": "These weren't checked against measurements, and defect levels in a quenched cell's gap can inflate them. In 99 chalcogenide cells the electronic constant was a median 6% above that of a method in VASP, and the static one 9%.", "electronic_dielectric_constant": 8.76, "static_dielectric_constant": 16.5, "mean_born_charges_e": {"Ge": 2.44, "Sb": 2.54, "Se": -1.68}}, "run_times": ["r²SCAN+rVV10 relaxation, perturbation theory with a field and Allen–Feldman sums in our DFT code (104 atoms): 1,110 s on 16 vCPUs (AMD EPYC)."]}